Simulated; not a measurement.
{"material": "amorphous SiO₂/largely crystalline HfO₂ with an oxide layer of 75% Sn and 25% Tm", "family": "dipole layers between amorphous silica and largely crystalline hafnia", "design": {"dopant": "Sn", "codopant": "Tm", "share": 25}, "added_cations_1e14_per_cm2": {"Sn": 5.44, "Tm": 1.81}, "method": "Learned potentials made this structure. NEP89 quenched the two films, and PET-MAD relaxed them, and then, with every mass set to 25 u, melted the middle of the stack at 5000 K, held it at 3200 K for 4.5 ps, cooled it to 1400 K in 9 ps and then to 100 K, and relaxed it. r²SCAN in our DFT code at 500 eV (PAW, Γ point, dipole correction) then relaxed it for up to 12 steps, towards 0.12 eV/Å. Atoms tagged 0 stayed where the potentials put them, and those tagged 2 moved as one body. The undoped stacks' and crystalline oxides' values were calculated beforehand in our DFT code, with the same PAW files. A threshold shift is the vacuum step of a blank, which is the same stack with a layer of HfO₂, less this stack's. The learned potential is poor for open 4f shells, so it melted Lu in place of Tm, and only the DFT relaxation tells the two apart. There Tm is trivalent, with its 4f electrons held in the core, so their levels are left out of the gap.", "check_against_measurements": "This method missed its check: for six elements, differences between mean shifts were 0.32 V off, where 0.25 was allowed and predicting no change gives 0.44. That supports a large change's direction, and not its size. The other quantities are unchecked. No measured shift was compared for Sn. No measured shift was compared for Tm.", "limits": "There is no silicon channel, gate metal or fixed charge, and the layer was put at the interface by hand. The potentials have no explicit long-range electrostatics. PET-MAD's energies favour large dipoles more than r²SCAN's do, so it probably exaggerates differences between layers. The slab's free faces can set its gap. The melt's height is fixed by an assumed volume for each oxide, which the added thickness mostly repeats.", "note": "This is one small glass. Its step scatters from glass to glass by 0.6 to 1.2 V, depending on the layer, so only the mean of many is a prediction. A state's shares are as our DFT code divides it among the atoms, and another division would give other shares.", "caution": "Some of these results are doubtful; see the notes after them.", "zero_of_the_shifts": "The blank only adds HfO₂ to HfO₂, which should shift nothing, yet its vacuum step lies 0.26 ± 0.05 V from that of the stack with no layer, for an unknown cause. So the zero of these shifts is unsure by about that much, and those from the blank were mostly more negative than the measured ones. This layer's mean shift is negative from the blank and positive from the stack with no layer, so the calculation doesn't show which way it moves a threshold.", "threshold_shift_of_all_cells_V": {"mean": -0.07, "standard_error": 0.075, "cells": 117, "mean_from_the_stack_with_no_layer": 0.19}, "r2SCAN": {"vacuum_step_hafnia_less_silica_eV": -1.464, "slab_gap_eV": 2.873, "highest_filled_state_shares": {"O": 0.96, "Si": 0.03, "Hf": 0.0, "Tm": 0.0, "Sn": 0.01}, "lowest_empty_state_shares": {"O": 0.6, "Si": 0.03, "Hf": 0.05, "Tm": 0.01, "Sn": 0.31}, "threshold_shift_V": -0.155, "largest_force_left_eV_per_angstrom": 0.121, "dopants": {"Sn": {"effective_coordination_number": 4.85, "oxygen_bond_angstrom": 2.077, "share_of_its_oxygens_on_Si": 0.31, "share_of_its_oxygens_on_Hf": 0.76}, "Tm": {"effective_coordination_number": 4.85, "oxygen_bond_angstrom": 2.191, "share_of_its_oxygens_on_Si": 0.45, "share_of_its_oxygens_on_Hf": 0.45}}, "Si_O_Si_bridges": 41, "oxygens_on_one_Si": 14, "O_O_bonds": 1}, "structure_from_the_learned_potentials": {"cell_angstrom": [10.5, 10.5, 30.0], "elements": "O O O O O O Si Si O Si Si O Si Si O O O Si O O O O O Si O Si O O O O O O Si O O Si Si Si O Si O O O O Si O O O Si O O Si Si Si O Si O O O Si O Si O O O Si O O O Si O O O Hf O Hf O O Hf O O O O O Hf Hf O O O O O O Hf O Hf O O O O Hf O O O O O O Hf Hf Hf Hf O O Hf O O O Hf Hf O O O Hf O O O Hf Hf Hf O Hf O O O Hf Hf O O Hf O O O O O Hf O O O O O O Tm O Sn O O Sn O O Sn Sn Sn O Tm O Sn O O", "tags": "01001011010111000000111110000110010111011001010100001110001000111111111121122112221212221211211211112221111212112222212221212222212112111211211111111111111111111111111", "positions_angstrom": [[6.141, 8.973, 7.677], [10.327, 3.871, 11.916], [9.391, 1.949, 9.437], [10.166, 5.298, 6.631], [2.572, 8.106, 11.065], [6.963, 2.756, 8.789], [8.334, 3.212, 9.548], [0.891, 2.165, 13.978], [1.742, 6.793, 5.859], [4.115, 8.634, 10.832], [8.683, 5.002, 7.237], [8.941, 0.424, 11.491], [8.372, 7.09, 11.146], [3.604, 6.151, 14.537], [5.403, 3.307, 6.832], [3.148, 7.397, 8.036], [1.824, 9.548, 8.36], [3.17, 6.574, 6.631], [3.683, 3.306, 8.809], [4.172, 9.455, 9.426], [4.577, 9.525, 12.047], [7.964, 3.626, 11.066], [4.161, 4.806, 13.822], [3.86, 3.391, 10.488], [4.867, 7.224, 10.668], [0.199, 6.823, 6.381], [8.494, 9.266, 6.953], [4.538, 7.1, 5.903], [6.724, 8.22, 5.382], [4.278, 2.101, 11.336], [1.82, 3.376, 13.326], [7.877, 6.436, 7.016], [0.592, 8.653, 8.947], [2.323, 3.891, 10.836], [10.077, 9.801, 9.43], [9.05, 0.42, 9.885], [1.941, 7.432, 12.379], [8.309, 9.957, 12.628], [7.638, 0.006, 9.191], [0.548, 9.766, 13.764], [7.05, 5.401, 20.886], [3.407, 5.007, 6.883], [8.854, 4.558, 8.81], [1.441, 5.902, 12.303], [5.357, 8.448, 6.32], [8.966, 6.027, 12.184], [4.016, 9.436, 6.662], [4.395, 9.691, 14.886], [8.147, 7.855, 6.171], [7.968, 3.675, 6.552], [6.979, 1.038, 6.844], [7.304, 10.127, 7.665], [3.038, 9.483, 15.716], [5.575, 5.864, 10.226], [6.971, 0.11, 13.203], [4.506, 4.257, 7.798], [0.11, 7.644, 7.783], [5.345, 5.358, 8.712], [8.059, 8.486, 11.908], [3.329, 9.028, 8.11], [9.567, 7.525, 5.403], [6.842, 2.643, 7.179], [9.452, 7.248, 9.905], [9.427, 9.811, 13.842], [3.068, 7.343, 13.582], [8.8, 4.409, 12.217], [4.898, 4.596, 10.983], [2.43, 5.491, 15.514], [0.359, 7.575, 10.255], [1.365, 4.328, 12.013], [0.812, 8.475, 12.856], [1.536, 9.54, 15.068], [10.319, 3.548, 24.617], [1.088, 1.365, 17.126], [10.28, 10.435, 20.954], [10.317, 10.239, 23.091], [5.068, 9.12, 22.804], [10.434, 7.738, 20.64], [3.378, 9.493, 18.924], [5.067, 6.398, 22.605], [5.068, 3.869, 22.795], [6.816, 3.549, 24.614], [3.264, 2.433, 20.646], [8.567, 9.124, 22.798], [5.166, 1.573, 20.531], [6.817, 4.987, 23.085], [10.32, 6.355, 24.556], [10.315, 1.105, 24.568], [4.654, 0.726, 18.727], [1.566, 9.119, 22.799], [4.944, 8.373, 18.807], [3.108, 5.141, 20.808], [1.567, 7.646, 24.188], [3.742, 3.067, 17.011], [3.263, 3.996, 19.1], [8.568, 3.874, 22.802], [8.304, 2.711, 18.855], [10.3, 2.444, 20.544], [9.924, 2.555, 14.377], [8.749, 6.515, 20.569], [5.075, 1.148, 22.607], [8.567, 6.401, 22.602], [3.314, 8.795, 24.618], [6.874, 2.66, 20.833], [3.182, 10.306, 20.798], [1.267, 10.478, 18.782], [8.423, 6.882, 17.414], [1.567, 2.4, 24.193], [10.282, 3.772, 19.05], [5.067, 7.648, 24.191], [3.104, 8.257, 16.787], [1.289, 5.189, 18.788], [10.32, 4.985, 23.085], [3.318, 6.352, 24.56], [1.572, 6.396, 22.602], [10.316, 8.796, 24.615], [3.317, 10.233, 23.09], [5.161, 6.975, 17.469], [6.817, 6.355, 24.559], [6.818, 8.797, 24.617], [8.568, 1.153, 22.607], [1.551, 1.281, 20.51], [1.569, 3.866, 22.798], [6.928, 7.851, 16.516], [3.319, 3.546, 24.615], [3.318, 4.985, 23.085], [8.567, 7.651, 24.187], [5.069, 2.401, 24.189], [3.32, 1.104, 24.56], [8.421, 1.289, 20.546], [1.564, 1.146, 22.61], [8.784, 0.194, 18.835], [8.277, 7.921, 19.232], [6.818, 10.239, 23.092], [8.344, 1.364, 17.157], [6.632, 5.689, 17.956], [8.905, 5.31, 18.857], [8.568, 2.401, 24.194], [6.618, 0.514, 16.705], [10.012, 0.473, 16.482], [6.822, 1.106, 24.567], [1.03, 0.746, 13.217], [1.634, 2.592, 18.763], [1.55, 6.418, 20.524], [10.351, 5.17, 20.943], [7.128, 6.313, 10.452], [10.305, 7.885, 17.616], [9.39, 5.72, 16.066], [6.759, 0.147, 20.947], [10.207, 2.975, 17.147], [1.681, 6.699, 17.286], [8.054, 4.178, 13.609], [10.081, 9.168, 19.235], [4.574, 1.927, 14.754], [4.814, 6.79, 15.408], [3.351, 3.501, 15.072], [7.522, 2.994, 16.292], [3.727, 5.699, 18.015], [4.866, 1.361, 16.753], [6.931, 4.185, 19.331], [8.908, 3.96, 15.364], [3.032, 0.244, 16.831], [5.039, 0.86, 12.847], [5.162, 3.333, 19.162], [6.153, 8.344, 14.504], [1.802, 2.13, 15.356], [2.183, 7.817, 19.247]]}, "structure_after_r2SCAN": {"cell_angstrom": [10.5, 10.5, 30.0], "elements": "O O O O O O Si Si O Si Si O Si Si O O O Si O O O O O Si O Si O O O O O O Si O O Si Si Si O Si O O O O Si O O O Si O O Si Si Si O Si O O O Si O Si O O O Si O O O Si O O O Hf O Hf O O Hf O O O O O Hf Hf O O O O O O Hf O Hf O O O O Hf O O O O O O Hf Hf Hf Hf O O Hf O O O Hf Hf O O O Hf O O O Hf Hf Hf O Hf O O O Hf Hf O O Hf O O O O O Hf O O O O O O Tm O Sn O O Sn O O Sn Sn Sn O Tm O Sn O O", "tags": "01001011010111000000111110000110010111011001010100001110001000111111111121122112221212221211211211112221111212112222212221212222212112111211211111111111111111111111111", "positions_angstrom": [[6.141, 8.973, 7.677], [10.316, 3.654, 11.958], [9.391, 1.949, 9.437], [10.166, 5.298, 6.631], [2.646, 7.862, 11.065], [6.963, 2.756, 8.789], [8.33, 3.211, 9.558], [0.79, 1.797, 13.991], [1.742, 6.793, 5.859], [4.106, 8.607, 10.835], [8.683, 5.002, 7.237], [8.906, 0.314, 11.504], [8.387, 6.96, 11.123], [3.468, 5.763, 14.591], [5.403, 3.307, 6.832], [3.148, 7.397, 8.036], [1.824, 9.548, 8.36], [3.17, 6.574, 6.631], [3.683, 3.306, 8.809], [4.172, 9.455, 9.426], [4.402, 9.533, 12.085], [7.966, 3.566, 11.1], [4.08, 4.392, 13.969], [3.893, 3.333, 10.47], [5.041, 7.317, 10.65], [0.199, 6.823, 6.381], [8.494, 9.266, 6.953], [4.538, 7.1, 5.903], [6.724, 8.22, 5.382], [4.525, 2.077, 11.225], [1.746, 3.028, 13.39], [7.877, 6.436, 7.016], [0.592, 8.653, 8.947], [2.312, 3.505, 10.897], [10.077, 9.801, 9.43], [9.045, 0.411, 9.897], [1.996, 7.137, 12.349], [8.274, 9.783, 12.601], [7.638, 0.006, 9.191], [0.505, 9.418, 13.718], [6.733, 4.921, 21.005], [3.407, 5.007, 6.883], [8.854, 4.558, 8.81], [1.521, 5.599, 12.239], [5.357, 8.448, 6.32], [9.066, 5.91, 12.131], [4.016, 9.436, 6.662], [4.273, 9.292, 15.344], [8.147, 7.855, 6.171], [7.968, 3.675, 6.552], [6.979, 1.038, 6.844], [7.304, 10.127, 7.665], [2.776, 9.024, 15.892], [5.562, 5.863, 10.229], [6.964, -0.06, 13.221], [4.506, 4.257, 7.798], [0.11, 7.644, 7.783], [5.345, 5.358, 8.712], [7.993, 8.336, 11.876], [3.329, 9.028, 8.11], [9.567, 7.525, 5.403], [6.842, 2.643, 7.179], [9.436, 7.22, 9.871], [9.397, 9.511, 13.786], [3.072, 6.989, 13.599], [8.842, 4.307, 12.26], [4.73, 4.683, 10.99], [2.234, 5.111, 15.508], [0.348, 7.555, 10.243], [1.371, 4.012, 12.054], [0.826, 8.133, 12.828], [1.384, 9.146, 15.077], [9.995, 3.059, 24.737], [0.866, 0.979, 17.225], [9.953, 9.961, 21.077], [9.993, 9.749, 23.211], [4.744, 8.631, 22.924], [10.116, 7.274, 20.742], [3.058, 9.002, 19.061], [4.743, 5.909, 22.725], [4.744, 3.379, 22.915], [6.492, 3.06, 24.734], [2.963, 1.947, 20.78], [8.243, 8.634, 22.918], [4.854, 1.077, 20.635], [6.494, 4.498, 23.205], [9.996, 5.865, 24.676], [9.991, 0.616, 24.688], [4.375, 0.233, 18.809], [1.243, 8.629, 22.92], [4.624, 7.885, 18.899], [2.785, 4.671, 20.924], [1.243, 7.157, 24.308], [3.494, 2.558, 17.106], [2.963, 3.542, 19.232], [8.244, 3.384, 22.922], [8.012, 2.297, 18.924], [9.983, 1.972, 20.649], [9.8, 2.17, 14.327], [8.422, 6.063, 20.698], [4.751, 0.658, 22.727], [8.244, 5.912, 22.722], [2.991, 8.305, 24.739], [6.573, 2.175, 20.916], [2.888, 9.827, 20.92], [0.968, 10.053, 18.912], [8.198, 6.426, 17.548], [1.244, 1.91, 24.313], [9.983, 3.341, 19.189], [4.743, 7.158, 24.311], [2.724, 7.766, 16.901], [0.98, 4.753, 18.912], [9.996, 4.496, 23.205], [2.994, 5.863, 24.68], [1.248, 5.906, 22.722], [9.992, 8.306, 24.735], [2.994, 9.743, 23.21], [4.87, 6.473, 17.592], [6.493, 5.866, 24.679], [6.494, 8.307, 24.737], [8.245, 0.664, 22.727], [1.247, 0.828, 20.635], [1.246, 3.377, 22.918], [6.708, 7.378, 16.646], [2.995, 3.057, 24.736], [2.995, 4.495, 23.206], [8.243, 7.162, 24.307], [4.745, 1.912, 24.309], [2.996, 0.615, 24.68], [8.107, 0.812, 20.652], [1.24, 0.657, 22.73], [8.51, -0.22, 18.919], [7.972, 7.465, 19.334], [6.494, 9.75, 23.212], [8.11, 1.008, 17.208], [6.348, 5.2, 18.062], [8.611, 4.881, 18.984], [8.244, 1.911, 24.314], [6.395, 0.166, 16.781], [9.792, 0.115, 16.577], [6.498, 0.617, 24.688], [1.024, 0.4, 13.21], [1.337, 2.165, 18.907], [1.232, 5.96, 20.639], [10.023, 4.701, 21.062], [7.148, 6.136, 10.48], [10.019, 7.495, 17.745], [9.442, 5.318, 16.309], [6.455, -0.336, 21.055], [10.012, 2.625, 17.225], [1.294, 6.191, 17.322], [8.181, 4.15, 13.709], [9.775, 8.742, 19.358], [4.367, 1.521, 14.81], [4.613, 6.422, 15.53], [3.176, 3.108, 15.188], [7.454, 2.631, 16.221], [3.418, 5.207, 18.08], [4.558, 0.792, 16.787], [6.615, 3.72, 19.45], [8.938, 3.59, 15.445], [2.688, -0.208, 16.982], [5.106, 0.829, 12.799], [4.846, 2.874, 19.31], [5.966, 8.027, 14.745], [1.596, 1.751, 15.432], [1.88, 7.345, 19.372]]}, "notes_on_the_results": {"known_limit": "Where our DFT code holds a lanthanide's 4f shell in the core, it uses pslibrary's PAW files with an added f projector. That projector was set by agreement with VASP, so a repeat in VASP isn't wholly independent. "}, "run_times": ["melt and quench of 2 cells with the learned potential PET-MAD, 64 runs (167 atoms): 2,134 to 5,450 s each on 4 vCPUs (AMD EPYC, Intel Xeon).", "r²SCAN relaxation in our DFT code, 127 runs (167 atoms): 148 to 1,973 s each on 16 vCPUs (AMD EPYC, Intel Xeon).", "HSE06 single point in our DFT code, 4 runs (167 atoms): 492 to 807 s each on 16 vCPUs (AMD EPYC)."]}